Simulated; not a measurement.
{"formula": "Zr2InS", "space_group": "R3m", "property": "plasma frequency and Fermi velocity", "method": {"name": "r²SCAN", "program": "The DFT code and BoltzTraP2 26.3.1", "known_error": "In our tests on 28 metals, its plasma frequencies missed the measured ones by 13% in the median and were mostly too high, most of all in the magnets Fe and FeSn, at 1.7 and 2.6 times the measured."}, "notes": ["BoltzTraP2 interpolated the bands from 728 irreducible k-points. The sums over the Fermi surface are at 300 K, without spin–orbit coupling. The plasma frequency is Drude's, unscreened. All electrons are taken to have one mean free path λ, which isn't calculated. Correlations that make electrons heavier are left out."], "values": {"plasma_frequency_eV": 3.54, "rms_fermi_velocity_1e5_m_per_s": 4.24, "resistivity_times_mean_free_path_1e-16_ohm_m2": 17.4, "lowest_plasma_frequency_eV": 2.15, "highest_plasma_frequency_eV": 4.06, "resistivity_times_mean_free_path_along_best_axis_1e-16_ohm_m2": 13.4, "resistivity_times_mean_free_path_along_worst_axis_1e-16_ohm_m2": 43.5}, "structure": {"cell": {"a": 3.545, "c": 22.965}, "sites": [["Zr", "3a", 0, 0, 0], ["Zr", "3a", 0, 0, 0.2045], ["In", "3a", 0, 0, 0.4346], ["S", "3a", 0, 0, 0.6022]], "relaxed_in": "r²SCAN", "starting_structure": "a calculated one from the Alexandria database"}, "ground_state": {"method": "r²SCAN", "program": "dft", "energy_above_hull_meV_per_atom": 114, "magnetic_order": "none"}, "notes_on_the_results": {"notes": ["The plasma frequency is 4.06 eV in the ab plane and 2.15 along c, with a root mean square of 3.54. On their own k-mesh, these sums have 0.55 states per eV and atom at the Fermi level.", "The resistivity times λ is 13.4 × 10⁻¹⁶ Ω m² in the ab plane and 43.5 along c, with a harmonic mean of 17.4."]}, "run_times": {"this_property": ["r²SCAN single point with band energies, 4 runs (4 atoms, 578 k-points): from 21 s (bands at 104 k-points) to 35 s (bands at 320 k-points) on 4 vCPUs (Intel Xeon), summing to 2.0 min.", "r²SCAN single point with band energies (4 atoms, 578 k-points, bands at 728 k-points): 7 s on 16 vCPUs (AMD EPYC).", "BoltzTraP2, band interpolation and Boltzmann transport, 3 runs (4 atoms, 4 bands): from 5 s (104 irreducible k-points) to 6 s (728 irreducible k-points) on 4 vCPUs (AMD EPYC), summing to 16 s.", "Together these used 11 vCPU-minutes."]}}